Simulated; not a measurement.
{"series": "abstraction by a radical, as the reaction changes (crystal: Si; face: (110); cover of the other sites: Cl; at a surface Si atom)", "what_changes": "the reaction", "about": "These values are gathered from the members' own records, and the series may have further members that aren't given here. A pair of members is compared in the methods that have both. The methods disagree on it if two put it in opposite orders, each by more than any stated margin, and it's otherwise too close to tell if one is within that margin. Signs are counted likewise. A percentage is null where the mean size is within the margin. Agreement between methods doesn't show that they're right.", "quantities": [{"quantity": "the barrier from the lowest earlier minimum on the surface to the saddle, in eV", "methods_and_checks": ["Plane-wave PAW DFT on slabs in the DFT code, with no zero-point terms. A learned potential proposed the structures, r²SCAN+rVV10 converged them, and any other method is a single point on those. This sort of step missed our check against measurements. Against 3 measured activation energies for an H atom to take hydrogen from silicon or diamond, with zero-point terms added and the lowest of our mechanisms for each, r²SCAN+rVV10 was off by 0.15 eV on average (131% of their mean size), and too low in each. Most of that error is diamond's, as silicon has almost no barrier. RPBE has no dispersion term, so can put a state that dispersion binds, as it does a large adsorbed molecule, far too high. The methods' agreement is therefore also counted without it. A value “on a cluster” is a hybrid's on the slab, corrected to the named method on a cluster that is cut from it, and so isn't independent of that hybrid's."], "members": [{"member": "H(g) + Cl* → HCl(g)", "r²SCAN+rVV10": 0.16, "CCSD(T) on a cluster": 0.43, "HSE06-D3(BJ)": 0.31, "rev-vdW-DF2": 0.07, "RPBE": 0.15, "ωB97M-V on a cluster": 0.44}, {"member": "SiH₃(g) + Cl* → SiH₃Cl(g)", "note": "Its own record lists a doubt.", "r²SCAN+rVV10": 0.07, "CCSD(T) on a cluster": 0.23, "HSE06-D3(BJ)": 0.12, "rev-vdW-DF2": -0.02, "RPBE": 0.07, "ωB97M-V on a cluster": 0.19}], "agreement": {"margin": 0.03, "all methods but CCSD(T) on a cluster and RPBE and ωB97M-V on a cluster": {"on_each_member's_sign": {"agree": 1, "disagree": 0, "too_close_to_tell": 1}, "on_each_pair's_order": {"agree": 1, "disagree": 0}}, "all methods": {"on_each_member's_sign": {"agree": 1, "disagree": 0, "too_close_to_tell": 1}, "on_each_pair's_order": {"agree": 1, "disagree": 0}}, "HSE06-D3(BJ) against r²SCAN+rVV10": {"on_each_member's_sign": {"agree": 2, "disagree": 0}, "on_each_pair's_order": {"agree": 1, "disagree": 0}, "mean_difference": 0.1, "mean_absolute_difference_as_percent_of_the_mean_size": 87.0, "mean_absolute_difference_in_changes_between_members_as_percent_of_their_mean_size": 111.1}, "rev-vdW-DF2 against r²SCAN+rVV10": {"on_each_member's_sign": {"agree": 1, "disagree": 0, "too_close_to_tell": 1}, "on_each_pair's_order": {"agree": 1, "disagree": 0}, "mean_difference": -0.09, "mean_absolute_difference_as_percent_of_the_mean_size": 78.3, "mean_absolute_difference_in_changes_between_members_as_percent_of_their_mean_size": 0.0}, "CCSD(T) on a cluster against r²SCAN+rVV10": {"on_each_member's_sign": {"agree": 2, "disagree": 0}, "on_each_pair's_order": {"agree": 1, "disagree": 0}, "mean_difference": 0.215, "mean_absolute_difference_as_percent_of_the_mean_size": 187.0, "mean_absolute_difference_in_changes_between_members_as_percent_of_their_mean_size": 122.2}, "RPBE against r²SCAN+rVV10": {"on_each_member's_sign": {"agree": 2, "disagree": 0}, "on_each_pair's_order": {"agree": 1, "disagree": 0}, "mean_difference": -0.005, "mean_absolute_difference_as_percent_of_the_mean_size": 4.3, "mean_absolute_difference_in_changes_between_members_as_percent_of_their_mean_size": 11.1}, "ωB97M-V on a cluster against r²SCAN+rVV10": {"on_each_member's_sign": {"agree": 2, "disagree": 0}, "on_each_pair's_order": {"agree": 1, "disagree": 0}, "mean_difference": 0.2, "mean_absolute_difference_as_percent_of_the_mean_size": 173.9, "mean_absolute_difference_in_changes_between_members_as_percent_of_their_mean_size": 177.8}}}, {"quantity": "the largest rise on the whole way from the reactants to the products, any desorption included, in eV", "methods_and_checks": ["Plane-wave PAW DFT on slabs in the DFT code, with no zero-point terms. A learned potential proposed the structures, r²SCAN+rVV10 converged them, and any other method is a single point on those. This sort of step missed our check against measurements. Against 3 measured activation energies for an H atom to take hydrogen from silicon or diamond, with zero-point terms added and the lowest of our mechanisms for each, r²SCAN+rVV10 was off by 0.15 eV on average (131% of their mean size), and too low in each. Most of that error is diamond's, as silicon has almost no barrier. RPBE has no dispersion term, so can put a state that dispersion binds, as it does a large adsorbed molecule, far too high. The methods' agreement is therefore also counted without it. A value “on a cluster” is a hybrid's on the slab, corrected to the named method on a cluster that is cut from it, and so isn't independent of that hybrid's."], "members": [{"member": "H(g) + Cl* → HCl(g)", "r²SCAN+rVV10": 0.23, "CCSD(T) on a cluster": 0.44, "HSE06-D3(BJ)": 0.31, "rev-vdW-DF2": 0.22, "RPBE": 0.23, "ωB97M-V on a cluster": 0.47}, {"member": "SiH₃(g) + Cl* → SiH₃Cl(g)", "note": "Its own record lists a doubt.", "r²SCAN+rVV10": 0.3, "CCSD(T) on a cluster": 0.32, "HSE06-D3(BJ)": 0.36, "rev-vdW-DF2": 0.29, "RPBE": 0.15, "ωB97M-V on a cluster": 0.33}], "agreement": {"margin": 0.03, "all methods but CCSD(T) on a cluster and RPBE and ωB97M-V on a cluster": {"on_each_member's_sign": {"agree": 2, "disagree": 0}, "on_each_pair's_order": {"agree": 1, "disagree": 0}}, "all methods": {"on_each_member's_sign": {"agree": 2, "disagree": 0}, "on_each_pair's_order": {"agree": 0, "disagree": 1}}, "HSE06-D3(BJ) against r²SCAN+rVV10": {"on_each_member's_sign": {"agree": 2, "disagree": 0}, "on_each_pair's_order": {"agree": 1, "disagree": 0}, "mean_difference": 0.07, "mean_absolute_difference_as_percent_of_the_mean_size": 26.4, "mean_absolute_difference_in_changes_between_members_as_percent_of_their_mean_size": 28.6}, "rev-vdW-DF2 against r²SCAN+rVV10": {"on_each_member's_sign": {"agree": 2, "disagree": 0}, "on_each_pair's_order": {"agree": 1, "disagree": 0}, "mean_difference": -0.01, "mean_absolute_difference_as_percent_of_the_mean_size": 3.8, "mean_absolute_difference_in_changes_between_members_as_percent_of_their_mean_size": 0.0}, "CCSD(T) on a cluster against r²SCAN+rVV10": {"on_each_member's_sign": {"agree": 2, "disagree": 0}, "on_each_pair's_order": {"agree": 0, "disagree": 1}, "mean_difference": 0.115, "mean_absolute_difference_as_percent_of_the_mean_size": 43.4, "mean_absolute_difference_in_changes_between_members_as_percent_of_their_mean_size": 271.4}, "RPBE against r²SCAN+rVV10": {"on_each_member's_sign": {"agree": 2, "disagree": 0}, "on_each_pair's_order": {"agree": 0, "disagree": 1}, "mean_difference": -0.075, "mean_absolute_difference_as_percent_of_the_mean_size": 28.3, "mean_absolute_difference_in_changes_between_members_as_percent_of_their_mean_size": 214.3}, "ωB97M-V on a cluster against r²SCAN+rVV10": {"on_each_member's_sign": {"agree": 2, "disagree": 0}, "on_each_pair's_order": {"agree": 0, "disagree": 1}, "mean_difference": 0.135, "mean_absolute_difference_as_percent_of_the_mean_size": 50.9, "mean_absolute_difference_in_changes_between_members_as_percent_of_their_mean_size": 300.0}}}, {"quantity": "the saddle's energy from the gas, in eV", "methods_and_checks": ["Plane-wave PAW DFT on slabs in the DFT code, with no zero-point terms. A learned potential proposed the structures, r²SCAN+rVV10 converged them, and any other method is a single point on those. This sort of step missed our check against measurements. Against 3 measured activation energies for an H atom to take hydrogen from silicon or diamond, with zero-point terms added and the lowest of our mechanisms for each, r²SCAN+rVV10 was off by 0.15 eV on average (131% of their mean size), and too low in each. Most of that error is diamond's, as silicon has almost no barrier. RPBE has no dispersion term, so can put a state that dispersion binds, as it does a large adsorbed molecule, far too high. The methods' agreement is therefore also counted without it. A value “on a cluster” is a hybrid's on the slab, corrected to the named method on a cluster that is cut from it, and so isn't independent of that hybrid's."], "members": [{"member": "H(g) + Cl* → HCl(g)", "r²SCAN+rVV10": 0.09, "CCSD(T) on a cluster": 0.44, "HSE06-D3(BJ)": 0.3, "rev-vdW-DF2": -0.01, "RPBE": 0.23, "ωB97M-V on a cluster": 0.47}, {"member": "SiH₃(g) + Cl* → SiH₃Cl(g)", "note": "Its own record lists a doubt.", "r²SCAN+rVV10": -0.09, "CCSD(T) on a cluster": 0.06, "HSE06-D3(BJ)": -0.08, "rev-vdW-DF2": -0.2, "RPBE": 0.15, "ωB97M-V on a cluster": 0.03}], "agreement": {"margin": 0.03, "all methods but CCSD(T) on a cluster and RPBE and ωB97M-V on a cluster": {"on_each_member's_sign": {"agree": 1, "disagree": 0, "too_close_to_tell": 1}, "on_each_pair's_order": {"agree": 1, "disagree": 0}}, "all methods": {"on_each_member's_sign": {"agree": 0, "disagree": 1, "too_close_to_tell": 1}, "on_each_pair's_order": {"agree": 1, "disagree": 0}}, "HSE06-D3(BJ) against r²SCAN+rVV10": {"on_each_member's_sign": {"agree": 2, "disagree": 0}, "on_each_pair's_order": {"agree": 1, "disagree": 0}, "mean_difference": 0.11, "mean_absolute_difference_as_percent_of_the_mean_size": 122.2, "mean_absolute_difference_in_changes_between_members_as_percent_of_their_mean_size": 111.1}, "rev-vdW-DF2 against r²SCAN+rVV10": {"on_each_member's_sign": {"agree": 1, "disagree": 0, "too_close_to_tell": 1}, "on_each_pair's_order": {"agree": 1, "disagree": 0}, "mean_difference": -0.105, "mean_absolute_difference_as_percent_of_the_mean_size": 116.7, "mean_absolute_difference_in_changes_between_members_as_percent_of_their_mean_size": 5.6}, "CCSD(T) on a cluster against r²SCAN+rVV10": {"on_each_member's_sign": {"agree": 1, "disagree": 1}, "on_each_pair's_order": {"agree": 1, "disagree": 0}, "mean_difference": 0.25, "mean_absolute_difference_as_percent_of_the_mean_size": 277.8, "mean_absolute_difference_in_changes_between_members_as_percent_of_their_mean_size": 111.1}, "RPBE against r²SCAN+rVV10": {"on_each_member's_sign": {"agree": 1, "disagree": 1}, "on_each_pair's_order": {"agree": 1, "disagree": 0}, "mean_difference": 0.19, "mean_absolute_difference_as_percent_of_the_mean_size": 211.1, "mean_absolute_difference_in_changes_between_members_as_percent_of_their_mean_size": 55.6}, "ωB97M-V on a cluster against r²SCAN+rVV10": {"on_each_member's_sign": {"agree": 1, "disagree": 0, "too_close_to_tell": 1}, "on_each_pair's_order": {"agree": 1, "disagree": 0}, "mean_difference": 0.25, "mean_absolute_difference_as_percent_of_the_mean_size": 277.8, "mean_absolute_difference_in_changes_between_members_as_percent_of_their_mean_size": 144.4}}}, {"quantity": "the adsorption energy, in eV", "methods_and_checks": ["Plane-wave PAW DFT on slabs in the DFT code, with no zero-point terms. A learned potential proposed the structures, r²SCAN+rVV10 converged them, and any other method is a single point on those. This sort of step missed our check against measurements. Against 3 measured activation energies for an H atom to take hydrogen from silicon or diamond, with zero-point terms added and the lowest of our mechanisms for each, r²SCAN+rVV10 was off by 0.15 eV on average (131% of their mean size), and too low in each. Most of that error is diamond's, as silicon has almost no barrier. RPBE has no dispersion term, so can put a state that dispersion binds, as it does a large adsorbed molecule, far too high. The methods' agreement is therefore also counted without it. A value “on a cluster” is a hybrid's on the slab, corrected to the named method on a cluster that is cut from it, and so isn't independent of that hybrid's."], "members": [{"member": "H(g) + Cl* → HCl(g)", "r²SCAN+rVV10": -0.07, "CCSD(T) on a cluster": 0.0, "HSE06-D3(BJ)": -0.01, "rev-vdW-DF2": -0.08, "RPBE": 0.08, "ωB97M-V on a cluster": 0.03}, {"member": "SiH₃(g) + Cl* → SiH₃Cl(g)", "note": "Its own record lists a doubt.", "r²SCAN+rVV10": -0.16, "CCSD(T) on a cluster": -0.17, "HSE06-D3(BJ)": -0.2, "rev-vdW-DF2": -0.18, "RPBE": 0.08, "ωB97M-V on a cluster": -0.16}], "agreement": {"margin": 0.03, "all methods but CCSD(T) on a cluster and RPBE and ωB97M-V on a cluster": {"on_each_member's_sign": {"agree": 1, "disagree": 0, "too_close_to_tell": 1}, "on_each_pair's_order": {"agree": 1, "disagree": 0}}, "all methods": {"on_each_member's_sign": {"agree": 0, "disagree": 2}, "on_each_pair's_order": {"agree": 0, "disagree": 0, "too_close_to_tell": 1}}, "HSE06-D3(BJ) against r²SCAN+rVV10": {"on_each_member's_sign": {"agree": 1, "disagree": 0, "too_close_to_tell": 1}, "on_each_pair's_order": {"agree": 1, "disagree": 0}, "mean_difference": 0.01, "mean_absolute_difference_as_percent_of_the_mean_size": 43.5, "mean_absolute_difference_in_changes_between_members_as_percent_of_their_mean_size": 111.1}, "rev-vdW-DF2 against r²SCAN+rVV10": {"on_each_member's_sign": {"agree": 2, "disagree": 0}, "on_each_pair's_order": {"agree": 1, "disagree": 0}, "mean_difference": -0.015, "mean_absolute_difference_as_percent_of_the_mean_size": 13.0, "mean_absolute_difference_in_changes_between_members_as_percent_of_their_mean_size": 11.1}, "CCSD(T) on a cluster against r²SCAN+rVV10": {"on_each_member's_sign": {"agree": 1, "disagree": 0, "too_close_to_tell": 1}, "on_each_pair's_order": {"agree": 1, "disagree": 0}, "mean_difference": 0.03, "mean_absolute_difference_as_percent_of_the_mean_size": 34.8, "mean_absolute_difference_in_changes_between_members_as_percent_of_their_mean_size": 88.9}, "RPBE against r²SCAN+rVV10": {"on_each_member's_sign": {"agree": 0, "disagree": 2}, "on_each_pair's_order": {"agree": 0, "disagree": 0, "too_close_to_tell": 1}, "mean_difference": 0.195, "mean_absolute_difference_as_percent_of_the_mean_size": 169.6, "mean_absolute_difference_in_changes_between_members_as_percent_of_their_mean_size": 100.0}, "ωB97M-V on a cluster against r²SCAN+rVV10": {"on_each_member's_sign": {"agree": 1, "disagree": 0, "too_close_to_tell": 1}, "on_each_pair's_order": {"agree": 1, "disagree": 0}, "mean_difference": 0.05, "mean_absolute_difference_as_percent_of_the_mean_size": 43.5, "mean_absolute_difference_in_changes_between_members_as_percent_of_their_mean_size": 111.1}}}, {"quantity": "the reaction energy, in eV", "methods_and_checks": ["Plane-wave PAW DFT on slabs in the DFT code, with no zero-point terms. A learned potential proposed the structures, r²SCAN+rVV10 converged them, and any other method is a single point on those. This sort of step missed our check against measurements. Against 3 measured activation energies for an H atom to take hydrogen from silicon or diamond, with zero-point terms added and the lowest of our mechanisms for each, r²SCAN+rVV10 was off by 0.15 eV on average (131% of their mean size), and too low in each. Most of that error is diamond's, as silicon has almost no barrier. RPBE has no dispersion term, so can put a state that dispersion binds, as it does a large adsorbed molecule, far too high. The methods' agreement is therefore also counted without it. A value “on a cluster” is a hybrid's on the slab, corrected to the named method on a cluster that is cut from it, and so isn't independent of that hybrid's."], "members": [{"member": "H(g) + Cl* → HCl(g)", "r²SCAN+rVV10": -0.92, "CCSD(T) on a cluster": -0.89, "HSE06-D3(BJ)": -0.85, "rev-vdW-DF2": -1.09, "RPBE": -1.52, "ωB97M-V on a cluster": -0.81}, {"member": "SiH₃(g) + Cl* → SiH₃Cl(g)", "note": "Its own record lists a doubt.", "r²SCAN+rVV10": -1.04, "CCSD(T) on a cluster": -1.06, "HSE06-D3(BJ)": -1.03, "rev-vdW-DF2": -1.09, "RPBE": -1.5, "ωB97M-V on a cluster": -1.06}], "agreement": {"margin": 0.03, "all methods but CCSD(T) on a cluster and RPBE and ωB97M-V on a cluster": {"on_each_member's_sign": {"agree": 2, "disagree": 0}, "on_each_pair's_order": {"agree": 0, "disagree": 0, "too_close_to_tell": 1}}, "all methods": {"on_each_member's_sign": {"agree": 2, "disagree": 0}, "on_each_pair's_order": {"agree": 0, "disagree": 0, "too_close_to_tell": 1}}, "HSE06-D3(BJ) against r²SCAN+rVV10": {"on_each_member's_sign": {"agree": 2, "disagree": 0}, "on_each_pair's_order": {"agree": 1, "disagree": 0}, "mean_difference": 0.04, "mean_absolute_difference_as_percent_of_the_mean_size": 4.1, "mean_absolute_difference_in_changes_between_members_as_percent_of_their_mean_size": 50.0}, "rev-vdW-DF2 against r²SCAN+rVV10": {"on_each_member's_sign": {"agree": 2, "disagree": 0}, "on_each_pair's_order": {"agree": 0, "disagree": 0, "too_close_to_tell": 1}, "mean_difference": -0.11, "mean_absolute_difference_as_percent_of_the_mean_size": 11.2, "mean_absolute_difference_in_changes_between_members_as_percent_of_their_mean_size": 100.0}, "CCSD(T) on a cluster against r²SCAN+rVV10": {"on_each_member's_sign": {"agree": 2, "disagree": 0}, "on_each_pair's_order": {"agree": 1, "disagree": 0}, "mean_difference": 0.005, "mean_absolute_difference_as_percent_of_the_mean_size": 2.6, "mean_absolute_difference_in_changes_between_members_as_percent_of_their_mean_size": 41.7}, "RPBE against r²SCAN+rVV10": {"on_each_member's_sign": {"agree": 2, "disagree": 0}, "on_each_pair's_order": {"agree": 0, "disagree": 0, "too_close_to_tell": 1}, "mean_difference": -0.53, "mean_absolute_difference_as_percent_of_the_mean_size": 54.1, "mean_absolute_difference_in_changes_between_members_as_percent_of_their_mean_size": 116.7}, "ωB97M-V on a cluster against r²SCAN+rVV10": {"on_each_member's_sign": {"agree": 2, "disagree": 0}, "on_each_pair's_order": {"agree": 1, "disagree": 0}, "mean_difference": 0.045, "mean_absolute_difference_as_percent_of_the_mean_size": 6.6, "mean_absolute_difference_in_changes_between_members_as_percent_of_their_mean_size": 108.3}}}]}